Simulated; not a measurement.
{"formula": "C15H26Br2N2Zn", "space_group": "P1", "property": "spin–orbit splittings at the band edges", "method": {"name": "r²SCAN with spin–orbit coupling", "program": "dft", "known_error": "In our tests on 11 semiconductors with no atom heavier than tellurium, r²SCAN's split-off energies were typically 5% under the measured ones (in Carrier and Wei, arXiv:cond-mat/0403409), while its gaps are usually too narrow, and its spin splittings have had only one test against measurement (Sakano et al., arXiv:1205.3005)."}, "notes": ["The bands, and so the gap, were made self-consistent with spin–orbit coupling, with no atom moved.", "Coordinates of k are in the reciprocal axes of the conventional cell.", "The remaining notes are on the crystal's structure and ground state.", "In a crystal of molecules, the gap in r²SCAN+rVV10 was typically 35 to 45% narrower than by G₀W₀ in our tests."], "structure": {"cell": {"a": 7.313, "b": 7.52, "c": 8.991, "alpha": 97.41, "beta": 112.58, "gamma": 110.78}, "sites": [["N", "1a", -0.006, 0.0045, -0.0025], ["N", "1a", 0.1355, 0.7966, 0.8013], ["H", "1a", 0.0083, 0.2865, 0.0056], ["H", "1a", 0.0438, 0.5039, 0.814], ["H", "1a", 0.0384, 0.6211, 0.397], ["H", "1a", 0.1289, 0.7241, 0.2295], ["H", "1a", 0.1199, 0.9841, 0.3306], ["H", "1a", 0.1469, 0.3075, 0.4578], ["H", "1a", 0.2197, 0.6077, 0.1092], ["H", "1a", 0.2532, 0.4172, 0.3289], ["H", "1a", 0.2639, 0.6438, 0.688], ["H", "1a", 0.3172, 0.8874, 0.67], ["H", "1a", 0.3239, 0.2097, 0.1309], ["H", "1a", 0.3913, 0.166, 0.4119], ["H", "1a", 0.4211, 0.7851, 0.9721], ["H", "1a", 0.45, 0.0274, 0.9613], ["H", "1a", 0.4675, 0.9718, 0.2313], ["H", "1a", 0.6483, 0.3782, 0.641], ["H", "1a", 0.6573, 0.4203, 0.3661], ["H", "1a", 0.6771, 0.614, 0.6173], ["H", "1a", 0.6864, 0.7573, 0.8555], ["H", "1a", 0.7396, 0.0915, 0.9148], ["H", "1a", 0.796, 0.7914, 0.0748], ["H", "1a", 0.7977, 0.0718, 0.2068], ["H", "1a", 0.8087, 0.5035, 0.9462], ["H", "1a", 0.8583, 0.3529, 0.4925], ["H", "1a", 0.8465, 0.3138, 0.1943], ["H", "1a", 0.9275, 0.7701, 0.4629], ["Zn", "1a", 0.0258, 0.014, 0.7778], ["C", "1a", 0.1502, 0.7139, 0.1157], ["C", "1a", 0.1426, 0.2767, 0.3341], ["C", "1a", 0.1915, 0.7491, 0.6635], ["C", "1a", 0.2188, 0.0706, 0.1416], ["C", "1a", 0.2233, 0.1184, 0.3139], ["C", "1a", 0.3058, 0.9159, 0.121], ["C", "1a", 0.342, 0.8859, 0.9651], ["C", "1a", 0.7593, 0.5162, 0.6344], ["C", "1a", 0.8072, 0.4733, 0.4863], ["C", "1a", 0.8385, 0.7972, 0.9705], ["C", "1a", 0.9052, 0.1502, 0.0204], ["C", "1a", 0.9094, 0.2019, 0.1913], ["C", "1a", 0.9323, 0.6464, 0.957], ["C", "1a", 0.9695, 0.6091, 0.8016], ["C", "1a", 0.9886, 0.6588, 0.492], ["Br", "1a", 0.334, 0.3133, 0.8303], ["Br", "1a", 0.6869, 0.968, 0.5618]], "relaxed_in": "r²SCAN+rVV10", "starting_structure": "a measured one from the Crystallography Open Database"}, "values": {"r²SCAN_gap_without_the_coupling_eV": 5.13, "r²SCAN_gap_with_the_coupling_eV": 5.11, "valence_top_at": "near k = (0.04, −0.46, 0.5)", "conduction_bottom_at": "Γ", "valence_spin_splitting_meV": 9, "valence_spin_splitting_coefficient_α_eV_Å": 0.11, "conduction_spin_splitting_meV": 0, "conduction_spin_splitting_coefficient_α_eV_Å": "under 0.05"}, "ground_state": {"method": "r²SCAN+rVV10", "program": "dft", "energy_above_hull_meV_per_atom": 91, "magnetic_order": "none"}, "notes_on_the_results": {"notes": ["Without the coupling, neither edge is a threefold level that lies clear of the other bands, so no split-off energy is given.", "Spins at the valence edge: the band's two branches lie 8.6 meV apart. The edge lies 0.070 Å⁻¹ from the zone-boundary point k = (0, 0.5, −0.5), where time reversal makes them meet, and 1.4 meV higher than the band there. Near that point they part by 2αk, with a linear coefficient α of 0.11 eV Å roughly along [0 1 0] and next to nothing across it. The edge's offset is partly in a direction with less splitting, and parts the levels only as 0.039 Å⁻¹ would at the largest α. The spins keep mostly to one axis, roughly along [2 1 0]. Their component along it makes up 98% of their squared length, with each direction of k weighted by its splitting squared. Rashba's pattern makes up 42% of the spins' squared length, with the same weights.", "Spins at the conduction edge: the band's two branches lie within 1 meV of each other. Near Γ they have no splitting that is linear in k, or one with a coefficient under 0.05 eV Å. The fit gives about 0.016, which is too small to be resolved here.", "The remaining notes are on the crystal's structure and ground state.", "Its volume ends 6% smaller than in the measured structure from which it began. The calculation leaves out thermal and zero-point expansion."]}, "run_times": {"this_property": ["r²SCAN single point, 2 runs (46 atoms): 11 s (36 k-points) and 20 s (100 k-points) on 16 vCPUs (AMD EPYC).", "r²SCAN single point with band energies, 3 runs (46 atoms, 36 k-points): from 12 s (bands at 30 k-points) to 35 s (bands at 125 k-points) on 16 vCPUs, summing to 65 s.", "r²SCAN+SOC single point with band energies (46 atoms, 36 k-points, with a search for the band edges over many further k-points): 2.1 min on 16 vCPUs (AMD EPYC).", "Together these used 60 vCPU-minutes."]}}